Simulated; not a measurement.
{"material": "amorphous SiO₂/largely crystalline HfO₂ with an oxide layer of 75% B and 25% Sm", "family": "dipole layers between amorphous silica and largely crystalline hafnia", "design": {"dopant": "Sm", "codopant": "B", "share": 75}, "added_cations_1e14_per_cm2": {"B": 5.44, "Sm": 1.81}, "method": "Learned potentials made this structure. NEP89 quenched the two films, and PET-MAD relaxed them, and then, with every mass set to 25 u, melted the middle of the stack at 5000 K, held it at 3200 K for 4.5 ps, cooled it to 1400 K in 9 ps and then to 100 K, and relaxed it. r²SCAN in our DFT code at 500 eV (PAW, Γ point, dipole correction) then relaxed it for up to 12 steps, towards 0.12 eV/Å. Atoms tagged 0 stayed where the potentials put them, and those tagged 2 moved as one body. The undoped stacks' and crystalline oxides' values were calculated beforehand in our DFT code, with the same PAW files. A threshold shift is the vacuum step of a blank, which is the same stack with a layer of HfO₂, less this stack's. The learned potential is poor for open 4f shells, so it melted Y in place of Sm, and only the DFT relaxation tells the two apart. There Sm is trivalent, with its 4f electrons held in the core, so their levels are left out of the gap.", "check_against_measurements": "This method missed its check: for six elements, differences between mean shifts were 0.32 V off, where 0.25 was allowed and predicting no change gives 0.44. That supports a large change's direction, and not its size. The other quantities are unchecked. No measured shift was compared for B. No measured shift was compared for Sm.", "limits": "There is no silicon channel, gate metal or fixed charge, and the layer was put at the interface by hand. The potentials have no explicit long-range electrostatics. PET-MAD's energies favour large dipoles more than r²SCAN's do, so it probably exaggerates differences between layers. The slab's free faces can set its gap. The melt's height is fixed by an assumed volume for each oxide, which the added thickness mostly repeats.", "note": "This is one small glass. Its step scatters from glass to glass by 0.6 to 1.2 V, depending on the layer, so only the mean of many is a prediction. A state's shares are as our DFT code divides it among the atoms, and another division would give other shares.", "caution": "Some of these results are doubtful; see the notes after them.", "zero_of_the_shifts": "The blank only adds HfO₂ to HfO₂, which should shift nothing, yet its vacuum step lies 0.26 ± 0.05 V from that of the stack with no layer, for an unknown cause. So the zero of these shifts is unsure by about that much, and those from the blank were mostly more negative than the measured ones. This layer's mean shift is negative from the blank and positive from the stack with no layer, so the calculation doesn't show which way it moves a threshold.", "threshold_shift_of_all_cells_V": {"mean": -0.208, "standard_error": 0.078, "cells": 127, "mean_from_the_stack_with_no_layer": 0.052}, "r2SCAN": {"vacuum_step_hafnia_less_silica_eV": -1.198, "slab_gap_eV": 4.095, "highest_filled_state_shares": {"Si": 0.01, "O": 0.94, "Hf": 0.01, "Sm": 0.01, "B": 0.04}, "lowest_empty_state_shares": {"Si": 0.0, "O": 0.4, "Hf": 0.6, "Sm": 0.0, "B": 0.0}, "threshold_shift_V": -1.107, "largest_force_left_eV_per_angstrom": 1.53, "dopants": {"B": {"effective_coordination_number": 2.91, "oxygen_bond_angstrom": 1.371, "share_of_its_oxygens_on_Si": 0.29, "share_of_its_oxygens_on_Hf": 0.59}, "Sm": {"effective_coordination_number": 6.06, "oxygen_bond_angstrom": 2.374, "share_of_its_oxygens_on_Si": 0.17, "share_of_its_oxygens_on_Hf": 0.67}}, "Si_O_Si_bridges": 44, "oxygens_on_one_Si": 8, "O_O_bonds": 0}, "structure_from_the_learned_potentials": {"cell_angstrom": [10.5, 10.5, 29.0], "elements": "Si O Si Si Si O O Si O O Si O O O O O Si O Si O O O O Si O Si Si O O O O Si O O O Si Si Si O O O Si Si Si Si O Si O O O O O O Si O O Si O O O O O O O O O Si O O Si O O Hf Hf O O O O Hf O Hf O O O O O O O Hf O O O O Hf Hf O O O Hf Hf O O Hf Hf O O O Hf O O O O O O O Hf Hf O Hf O O O O O O O O Hf O Hf O Hf Hf O O Hf O Hf O Hf O Hf Hf O Sm B O Sm B O O O B B O B O O O O O O B O", "tags": "00010100000110000111010101100011010000111011011010101100001101001110101121222121112211121121222212212221221122112221221111221112121121122122111111111111111111111111", "positions_angstrom": [[4.517, 4.554, 6.255], [3.075, 4.313, 6.948], [4.161, 9.939, 6.272], [8.1, 7.527, 12.231], [8.043, 7.101, 6.338], [4.304, 0.659, 10.276], [4.951, 3.144, 5.598], [3.866, 0.668, 8.753], [1.1, 3.578, 8.615], [8.564, 9.489, 8.704], [5.426, 1.963, 6.616], [9.691, 0.317, 10.609], [0.059, 1.988, 12.407], [9.339, 2.092, 8.343], [1.422, 2.11, 6.508], [8.844, 5.83, 5.741], [1.598, 0.598, 7.088], [4.113, 8.031, 13.866], [3.374, 0.924, 11.569], [8.078, 8.588, 11.008], [9.036, 8.365, 6.4], [4.45, 5.046, 11.793], [6.899, 2.22, 7.181], [9.97, 3.583, 14.802], [2.257, 0.732, 8.567], [5.411, 6.269, 11.256], [9.265, 9.314, 10.164], [7.51, 6.721, 7.835], [4.508, 1.939, 7.969], [8.569, 0.456, 6.446], [0.139, 9.764, 12.768], [0.322, 8.207, 12.23], [5.689, 4.797, 7.362], [3.204, 4.133, 13.963], [2.621, 10.382, 6.053], [6.006, 6.187, 8.134], [9.541, 4.578, 6.457], [8.461, 1.982, 6.962], [4.646, 7.725, 11.366], [5.758, 6.011, 9.711], [1.614, 7.715, 13.101], [9.264, 9.726, 7.236], [3.353, 3.943, 12.372], [2.525, 7.995, 14.444], [1.624, 3.633, 7.062], [1.821, 0.718, 11.207], [0.31, 0.556, 11.762], [5.227, 0.574, 5.8], [6.86, 6.473, 12.067], [0.638, 4.596, 6.198], [1.862, 4.024, 11.701], [5.017, 7.252, 7.413], [0.156, 8.448, 10.576], [4.614, 8.84, 12.54], [9.304, 4.631, 8.09], [4.519, 5.859, 5.264], [5.155, 7.275, 5.787], [0.322, 10.137, 7.281], [7.971, 8.335, 13.677], [3.672, 10.129, 12.491], [6.736, 7.377, 5.403], [0.203, 4.486, 16.017], [4.384, 8.617, 5.366], [4.37, 9.854, 7.912], [9.65, 7.078, 12.441], [9.948, 3.709, 10.584], [0.314, 3.54, 11.978], [8.979, 3.137, 5.94], [2.833, 6.979, 15.608], [10.008, 3.449, 8.975], [3.526, 3.45, 16.208], [10.325, 4.256, 13.337], [3.622, 2.914, 22.216], [1.887, 6.425, 19.629], [8.865, 1.503, 21.73], [3.624, 1.542, 23.69], [1.875, 4.032, 21.914], [10.292, 10.045, 16.584], [0.123, 2.918, 22.211], [7.265, 5.604, 19.677], [5.211, 1.327, 19.608], [1.892, 4.972, 18.122], [5.37, 1.504, 21.73], [3.62, 6.802, 23.661], [2.035, 10.355, 17.949], [9.086, 8.017, 18.057], [6.998, 2.27, 20.017], [1.877, 9.289, 21.902], [5.408, 6.284, 19.537], [9.34, 5.476, 17.568], [7.122, 4.362, 23.734], [0.154, 7.896, 20.098], [3.619, 4.36, 23.736], [0.126, 8.172, 22.182], [5.37, 5.51, 23.3], [8.871, 4.029, 21.919], [7.058, 8.186, 19.943], [3.628, 9.598, 23.72], [8.875, 0.248, 23.308], [0.272, 9.106, 18.367], [5.37, 4.03, 21.924], [0.124, 4.362, 23.729], [7.125, 8.169, 22.186], [3.574, 3.891, 18.336], [0.122, 6.802, 23.654], [5.368, 6.757, 21.708], [3.55, 2.656, 20.025], [8.936, 6.595, 19.508], [5.38, 9.287, 21.905], [1.875, 6.762, 21.704], [9.03, 2.65, 18.01], [6.889, 6.506, 16.146], [7.12, 1.544, 23.691], [0.127, 9.6, 23.72], [0.124, 1.543, 23.681], [8.866, 1.49, 19.58], [3.626, 8.169, 22.184], [7.12, 6.802, 23.662], [5.02, 7.25, 15.898], [5.353, 4.687, 18.122], [0.045, 5.357, 19.792], [1.474, 2.316, 17.813], [8.866, 6.758, 21.705], [7.129, 9.599, 23.725], [3.664, 7.842, 20.105], [6.353, 8.886, 15.227], [4.902, 7.409, 17.894], [1.874, 5.51, 23.293], [3.536, 0.108, 19.906], [7.12, 2.916, 22.217], [0.19, 2.688, 20.069], [1.18, 0.936, 16.25], [8.872, 5.51, 23.295], [7.998, 10.253, 19.097], [3.635, 5.319, 19.884], [5.377, 0.248, 23.309], [1.878, 1.506, 21.728], [0.088, 3.908, 18.298], [8.875, 9.287, 21.903], [1.878, 0.248, 23.306], [4.189, 9.334, 16.45], [1.829, 1.236, 19.589], [3.67, 9.071, 18.508], [9.99, 6.743, 15.578], [8.408, 8.065, 16.02], [6.756, 8.945, 13.959], [0.228, 2.16, 15.084], [6.781, 4.184, 16.317], [4.447, 2.176, 16.338], [2.311, 9.594, 14.997], [6.089, 9.4, 12.864], [5.62, 2.382, 15.725], [3.416, 10.146, 15.717], [10.008, 5.672, 16.344], [5.708, 9.906, 18.934], [6.959, 9.418, 19.315], [3.36, 1.023, 15.754], [0.095, 0.174, 19.63], [4.874, 5.212, 15.303], [4.485, 1.952, 17.799], [1.914, 7.877, 18.21], [8.41, 3.67, 15.056], [3.872, 4.305, 15.139], [3.792, 2.378, 12.131]]}, "structure_after_r2SCAN": {"cell_angstrom": [10.5, 10.5, 29.0], "elements": "Si O Si Si Si O O Si O O Si O O O O O Si O Si O O O O Si O Si Si O O O O Si O O O Si Si Si O O O Si Si Si Si O Si O O O O O O Si O O Si O O O O O O O O O Si O O Si O O Hf Hf O O O O Hf O Hf O O O O O O O Hf O O O O Hf Hf O O O Hf Hf O O Hf Hf O O O Hf O O O O O O O Hf Hf O Hf O O O O O O O O Hf O Hf O Hf Hf O O Hf O Hf O Hf O Hf Hf O Sm B O Sm B O O O B B O B O O O O O O B O", "tags": "00010100000110000111010101100011010000111011011010101100001101001110101121222121112211121121222212212221221122112221221111221112121121122122111111111111111111111111", "positions_angstrom": [[4.517, 4.554, 6.255], [3.075, 4.313, 6.948], [4.161, 9.939, 6.272], [7.729, 7.665, 12.25], [8.043, 7.101, 6.338], [4.103, 0.67, 10.325], [4.951, 3.144, 5.598], [3.866, 0.668, 8.753], [1.1, 3.578, 8.615], [8.564, 9.489, 8.704], [5.426, 1.963, 6.616], [9.389, 0.354, 10.729], [-0.172, 2.022, 12.579], [9.339, 2.092, 8.343], [1.422, 2.11, 6.508], [8.844, 5.83, 5.741], [1.598, 0.598, 7.088], [3.69, 7.993, 13.854], [3.048, 0.882, 11.533], [7.794, 8.645, 10.958], [9.036, 8.365, 6.4], [4.307, 4.879, 11.643], [6.899, 2.22, 7.181], [9.449, 4.078, 14.787], [2.257, 0.732, 8.567], [5.168, 6.216, 11.216], [9.064, 9.344, 10.213], [7.51, 6.721, 7.835], [4.508, 1.939, 7.969], [8.569, 0.456, 6.446], [-0.091, 9.79, 12.822], [0.011, 8.225, 12.308], [5.689, 4.797, 7.362], [3.328, 4.245, 13.973], [2.621, 10.382, 6.053], [6.006, 6.187, 8.134], [9.541, 4.578, 6.457], [8.461, 1.982, 6.962], [4.163, 7.533, 11.323], [5.692, 6.05, 9.702], [1.232, 7.573, 13.156], [9.264, 9.726, 7.236], [3.223, 3.877, 12.4], [2.111, 7.946, 14.49], [1.624, 3.633, 7.062], [1.482, 0.855, 11.139], [0.04, 0.612, 11.846], [5.227, 0.574, 5.8], [6.53, 6.575, 12.102], [0.638, 4.596, 6.198], [1.685, 4.016, 11.882], [5.017, 7.252, 7.413], [-0.094, 8.457, 10.657], [4.093, 8.704, 12.441], [9.304, 4.631, 8.09], [4.519, 5.859, 5.264], [5.155, 7.275, 5.787], [0.322, 10.137, 7.281], [7.531, 8.563, 13.632], [3.145, 9.976, 12.318], [6.736, 7.377, 5.403], [-0.287, 5.022, 15.97], [4.384, 8.617, 5.366], [4.37, 9.854, 7.912], [9.25, 7.198, 12.536], [9.898, 3.663, 10.585], [0.12, 3.547, 12.059], [8.979, 3.137, 5.94], [2.524, 7.029, 15.721], [10.008, 3.449, 8.975], [3.248, 3.845, 16.253], [9.986, 4.447, 13.252], [2.95, 3.352, 22.293], [1.246, 6.914, 19.7], [8.194, 1.941, 21.808], [2.952, 1.979, 23.768], [1.203, 4.469, 21.991], [9.689, 10.478, 16.693], [-0.548, 3.355, 22.289], [6.659, 6.02, 19.6], [4.572, 1.716, 19.74], [1.249, 5.467, 18.172], [4.699, 1.941, 21.807], [2.948, 7.239, 23.739], [1.389, 10.811, 18.097], [8.414, 8.492, 18.178], [6.336, 2.758, 20.112], [1.206, 9.726, 21.979], [4.756, 6.691, 19.616], [8.851, 5.944, 17.568], [6.451, 4.8, 23.812], [-0.474, 8.358, 20.176], [2.947, 4.797, 23.814], [-0.546, 8.609, 22.26], [4.699, 5.947, 23.377], [8.199, 4.466, 21.997], [6.448, 8.63, 20.051], [2.957, 10.035, 23.798], [8.204, 0.685, 23.385], [-0.343, 9.576, 18.438], [4.699, 4.467, 22.002], [-0.547, 4.8, 23.806], [6.454, 8.606, 22.264], [2.89, 4.337, 18.445], [-0.55, 7.239, 23.731], [4.696, 7.194, 21.785], [2.897, 3.08, 20.109], [8.283, 7.096, 19.561], [4.708, 9.724, 21.982], [1.203, 7.199, 21.781], [8.362, 3.222, 18.044], [6.499, 7.129, 16.551], [6.448, 1.981, 23.769], [-0.545, 10.037, 23.798], [-0.547, 1.98, 23.759], [8.201, 1.994, 19.652], [2.955, 8.607, 22.261], [6.448, 7.24, 23.74], [4.654, 7.6, 16.016], [4.663, 5.099, 18.254], [-0.6, 5.83, 19.865], [0.942, 2.842, 17.94], [8.195, 7.196, 21.782], [6.458, 10.036, 23.803], [2.982, 8.275, 20.177], [5.796, 9.203, 15.057], [4.289, 7.814, 18.021], [1.202, 5.947, 23.37], [2.902, 0.533, 19.996], [6.448, 3.353, 22.294], [-0.501, 3.161, 20.134], [0.572, 1.473, 16.404], [8.2, 5.947, 23.372], [7.308, 10.764, 19.218], [2.948, 5.745, 19.986], [4.706, 0.685, 23.386], [1.207, 1.943, 21.806], [-0.518, 4.386, 18.404], [8.203, 9.724, 21.98], [1.206, 0.685, 23.384], [3.568, 9.639, 16.48], [1.2, 1.659, 19.693], [3.044, 9.491, 18.527], [9.633, 7.374, 15.749], [7.98, 8.814, 16.009], [6.252, 9.095, 13.798], [-0.427, 2.643, 15.236], [6.694, 4.753, 16.798], [4.26, 2.97, 16.706], [1.778, 9.486, 14.894], [5.566, 9.325, 12.64], [5.396, 2.854, 16.11], [2.654, 10.294, 15.66], [9.568, 6.212, 16.366], [5.053, 10.312, 19.036], [6.32, 9.855, 19.411], [2.384, 1.13, 15.719], [-0.579, 0.67, 19.699], [4.725, 5.569, 15.416], [3.844, 2.364, 17.915], [1.283, 8.32, 18.25], [7.887, 4.378, 14.958], [3.802, 4.636, 15.162], [3.523, 2.271, 12.226]]}, "notes_on_the_results": {"known_limit": "Where our DFT code holds a lanthanide's 4f shell in the core, it uses pslibrary's PAW files with an added f projector. That projector was set by agreement with VASP, so a repeat in VASP isn't wholly independent. "}, "run_times": ["melt and quench of 2 cells with the learned potential PET-MAD, 64 runs (164 atoms): 2,184 to 7,458 s each on 4 vCPUs (AMD EPYC, Intel Xeon).", "r²SCAN relaxation in our DFT code, 128 runs (164 atoms): 127 to 865 s each on 16 vCPUs (AMD EPYC, Intel Xeon).", "HSE06 single point in our DFT code, 4 runs (164 atoms): 640 to 742 s each on 16 vCPUs (AMD EPYC, Intel Xeon)."]}